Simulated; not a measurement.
{"formula": "RaFeIO6", "space_group": "P312", "property": "magnetic ordering temperature, exchange couplings and magnons", "method": {"name": "r²SCAN fit to collinear orders' energies, with a classical Monte Carlo", "program": "The DFT code and UppASD 6.0.2", "known_error": "On insulators in our tests, it came within a quarter of the measured ordering temperature for 8 of 17, and was mostly too high."}, "notes": ["These values belong to the calculated collinear order, which may well not be the real one, and another order would have others.", "The couplings are from the energies of collinear orders, with the relaxed crystal held. 16 runs were made, in cells of up to 36 atoms. The k-meshes have 18 to 48 points.", "The model leaves out anisotropy, which can hold a collinear order against a small gain.", "The Curie–Weiss temperature is much rougher than an ordering temperature, and can have the wrong sign where couplings compete.", "A coupling's neighbours are the number of such pairs that an atom of its first site has, on average.", "With the same couplings, quantum spins S would have mean-field and Curie–Weiss temperatures (S + 1)/S times as large as these classical ones.", "For Cr, Mn, Fe and Ni, r²SCAN's couplings are about 1.2 to 2.2 times too strong (judging by Alaei et al., arXiv:2504.15764). Classical spins order too low, which partly hides that in the temperature.", "The values leave out spin–orbit coupling.", "The remaining notes are on the crystal's structure and ground state.", "Nearly all the compounds of Ra from which the hull is built are copies of like elements' compounds, so a missing competing phase is likelier than usual.", "r²SCAN can choose the wrong magnetic order, or give one to a crystal that really has none."], "caution": "Some of these results are doubtful; see the notes after them.", "values": {"neel_temperature_K": null, "mean_field_temperature_K": null, "curie_weiss_temperature_K": -59, "model_keeps_the_order": false, "magnon_bandwidth_meV": null, "mean_spins_with_what_they_induce_μB": {"Fe": 5.0}, "chief_couplings": [{"pair": "Fe–Fe", "distance_Å": 5.25, "neighbours": 6, "spins": "67% opposed", "J_meV": -2.5}, {"pair": "Fe–Fe", "distance_Å": 5.93, "neighbours": 2, "spins": "opposed", "J_meV": -0.11}, {"pair": "Fe–Fe", "distance_Å": 7.93, "neighbours": 6, "spins": "33% opposed", "J_meV": -0.02}]}, "structure": {"cell": {"a": 5.255, "c": 5.933}, "sites": [["Ra", "1a", 0, 0, 0], ["Fe", "1d", "1/3", "2/3", 0.5], ["I", "1f", "2/3", "1/3", 0.5], ["O", "6l", 0.3973, 0.0198, 0.6834]], "relaxed_in": "r²SCAN", "starting_structure": "a guess, made by putting other elements into another crystal's structure, with its cell estimated from like compounds, by learned potentials and a fit to DFT's volumes"}, "ground_state": {"method": "r²SCAN", "program": "dft", "energy_above_hull_meV_per_atom": 0, "magnetic_order": "antiferromagnetic"}, "notes_on_the_results": {"notes": ["They are fitted to E = −Σ J e·e over pairs of unit vectors, so a positive J favours parallel spins. There are 5 couplings, out to 9.1 Å, which take in those of longer bonds. Of the couplings, 2 are too small to tell from none, and taken as none. The fit misses the energies by 0.02 meV per spin, where those energies span 10 meV per spin.", "All of one atom's couplings add up to: Fe +5.18 meV. In such a sum each counts as positive where it favours this order. In the model, parallel spins lie 10 meV per spin above this order, with the structure held.", "Cooled in UppASD, the model ends in a spiral or canted state, 1.3 meV per spin below this order. That gain is 32.7% of the cooled state's energy. In that state the Fe–Fe pairs at 5.25 Å that are parallel in this order have a mean cosine of −0.50, and the Fe–Fe pairs at 5.25 Å that are opposed in this order have a mean cosine of −0.50.", "In a classical Monte Carlo (UppASD) the cooled state orders at 12 K, against 30 K in mean field. Since that state isn't the collinear order that was calculated, neither of its temperatures is given as a value. In one direction its order has next to no stiffness, since its layers or chains are hardly coupled or since couplings cancel, and a lone layer or chain of such spins never quite orders. So the Monte Carlo's figure is only an estimate: the temperature at which the order spreads across the finite sample that was simulated, or across one of its layers. Whether and where the real crystal orders would depend on its anisotropy and on quantum fluctuations, which are left out.", "The remaining notes are on the crystal's structure and ground state.", "A non-collinear magnetic order, of which none was calculated, is likely to be lower.", "Without a U, the gap in r²SCAN of a compound with moments on an open d shell can be several times too narrow."]}, "run_times": {"this_property": ["r²SCAN single point, 6 runs (18 atoms, spin-polarised): from 40 s (48 k-points) to 95 s (36 k-points) on 4 vCPUs (Intel Xeon), summing to 7.9 min.", "r²SCAN single point, 10 runs (36 atoms, spin-polarised): from 20 s to 98 s (both of those: 20 k-points) on 16 vCPUs, summing to 9.9 min.", "UppASD, classical Heisenberg Monte Carlo temperature scan with the model's ground state (2 spins and 14 couplings per cell, supercells of some thousands of spins): 1.8 min on 16 vCPUs (AMD EPYC).", "Together these used 3.6 vCPU-hours."]}}